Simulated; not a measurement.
{"formula": "ZrSiO4", "space_group": "I4_1/a", "property": "electronic permittivity and Born charges", "method": {"name": "HSE06 perturbation theory, with the ions held, on the structure from r²SCAN", "program": "dft", "known_error": "In our tests of HSE06 on 19 crystals without moments, the electronic permittivity was typically 2% from the measured one, and at worst 35% too low."}, "notes": ["The indices and the reflectance, at normal incidence, hold well below the gap and above the vibrations, and the polarisability is by Clausius and Mossotti's relation. A single permittivity is a mean over directions, and the single index and the reflectance follow from the mean electronic permittivity. The principal indices are listed lowest first, and the birefringence is their spread.", "Tensors have x along a and y in the plane of a and b, and a Born tensor is that of the atom at its site's listed position, with a row for each direction of the field.", "The structure's stability wasn't tested in HSE06.", "The remaining notes are on the crystal's structure and ground state.", "The measured crystal that matches it was made under high pressure, and may be only metastable at normal pressure.", "A real form can lie above another if it is made at high pressure or temperature. DFT can also misrank two forms, as r²SCAN puts rutile above anatase, and hcp Co above bcc.", "The gap in r²SCAN is typically 20 to 30% too narrow, by our tests."], "structure": {"origin_choice": 2, "cell": {"a": 4.739, "c": 10.534}, "sites": [["Zr", "4a", 0, 0.25, 0.125], ["Si", "4b", 0, 0.25, 0.625], ["O", "16f", 0.157, 0.0087, 0.2977]], "relaxed_in": "r²SCAN", "starting_structure": "a measured one from the Crystallography Open Database"}, "values": {"electronic_permittivity": 4.02, "refractive_index": 2.01, "principal_refractive_indices": [1.998, 2.008, 2.008], "birefringence": 0.01, "reflectance_below_the_gap": 0.112, "electronic_polarisability_Å3_per_formula_unit": 7.08, "electronic_permittivity_tensor": [[4.03, 0, 0], [0, 4.03, 0], [0, 0, 3.99]], "born_charges_e": [{"site": "Zr", "mean": 5.08, "tensor": [[5.04, -0.1, 0], [0.1, 5.04, 0], [0, 0, 5.16]]}, {"site": "Si", "mean": 3.9, "tensor": [[4.18, 0.06, 0], [-0.06, 4.18, 0], [0, 0, 3.35]]}, {"site": "O", "mean": -2.25, "tensor": [[-2.31, -0.54, -0.33], [-0.56, -2.3, 0.4], [-0.2, 0.33, -2.13]]}]}, "measured": ["Measured on ZrSiO4 (phase not stated): electronic permittivity 3.8 (refractive index squared).", "Measured on ZrSiO4 (phase not stated): electronic permittivity 3.8 (from refractive index squared).", "Measured on ZrSiO4 (zircon, I41/amd): refractive index 1.96.", "Measured on ZrSiO4 (phase not stated): refractive index 1.94.", "Measured on ZrSiO4 (zircon, I41/amd): refractive index 1.923 (at 589 nm, approximate).", "Measured on ZrSiO4 (zircon, I41/amd): size of the birefringence 0.059 (at 589 nm, high type).", "Measured on ZrSiO4 (zircon, I41/amd): size of the birefringence 0.059 (at 589 nm)."], "ground_state": {"method": "r²SCAN", "program": "dft", "energy_above_hull_meV_per_atom": 69, "magnetic_order": "none"}, "notes_on_the_results": {"notes": ["The remaining notes are on the crystal's structure and ground state.", "The crystal lies 69 meV per atom above another structure of this formula, a measured one (COD 9002555) in space group I4_1/amd."]}, "run_times": {"this_property": ["HSE06 single point (12 atoms, 3×3×3 k-mesh): 8 s on 16 vCPUs (Intel Xeon).", "HSE06 DFPT permittivity and Born charges with their ground state (12 atoms, 3×3×3 k-mesh, 4×4×4 k-mesh for the field's response in a reduced basis, 3×3×3 k-mesh for the exact exchange in that response): 3.8 min on 16 vCPUs (AMD EPYC).", "Together these used 62 vCPU-minutes."]}}